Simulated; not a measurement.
{"step": "Si3H8* → SiH3SiH2* + SiH3*", "covered_by": "Si*, 18 in the cell, or 11.8 a nm²", "face": "TaSi₂(10-12)", "about": "Part of a network of reactions for the thermal atomic layer deposition of TaSi2 on itself. The slab was cut from the crystal at rev-vdW-DF2's lattice (a = 4.800, c = 6.586 Å), and is 7.6 Å thick, with its lowest 52% of atoms held and Si outermost. In rev-vdW-DF2 it had the lowest surface energy of 24 endings of 6 low-index faces that aren't polar, each in its smallest cell, at chemical potentials midway between those of the film's equilibria with its two neighbouring solids. In rev-vdW-DF2's tests of this slab with Cl, CO and an adatom, a finer k-mesh than the energies' moved an energy of adsorption by up to 0.009 eV (0.6%), a wider cell (where the site was the same) by 0.01 eV (0.7%), and more held layers by 0.06 eV (3.8%), where the percentages are of those energies' mean size.", "method": "Plane-wave PAW DFT in our DFT code. rev-vdW-DF2 made the structures and vibrations, from starts that learned potentials proposed, and r²SCAN+rVV10, optB88-vdW and RPBE are single points on those structures. optB88-vdW is close kin to rev-vdW-DF2, so their agreement shows little. RPBE has no dispersion, so it binds large fragments too weakly, to the slab and to each other. A star marks what is adsorbed. Energies are electronic, with no zero-point energy unless they say so. PET-MAD ran with D3 dispersion. The slab is Ta27Si60, with its lowest 45 atoms held, in a cell of 1.53 nm² by 27.5 Å, with a dipole correction. Its k-mesh is 2×2 shifted for structures and 3×3 shifted for energies, which are extrapolated from a Gaussian smearing of 0.2 eV. Each energy had a search for lower electronic states. rev-vdW-DF2's also tested for a magnet, and the other methods have spin only where it found one. In a bond or a structure the slab's atoms are marked (s) and the layer's (l), and z is from the slab's highest atom under the layer alone. Atoms count as bonded within 1.22 times the sum of their covalent radii plus 0.1 Å, and hollows of different stacking aren't told apart. Wavenumbers are with the slab held still, so by the reduced mass the stretch of a bond to one of its atoms is too low, by up to about half where that atom is much the lighter. The layer is held still too, so the stretch of a heavy atom's bond to one of its light atoms can be several times too low. The layer serves as the surface. Its atoms stay near their places in the lowest arrangement found in which all touch the slab, and none of the slab's moves by over about 1.8 Å. Each energy is taken against that layer alone. Whatever the equation names is added to the whole layer. Whether such a layer would form, or last at a process's temperature, isn't tested here. Each reactant and product is at its lowest found, in a cell of its own with the whole layer. But Si3H8* was sought by landing the free molecule, so a lower form may lie behind a barrier. A path may pass through such a form, and the values still count from the given one.", "the_layer_alone_in_rev-vdW-DF2": {"copies_by_their_bonds": {"Si to 1 Si and 1 Ta": 5, "Si to 3 Si and 1 Ta": 4, "Si to 2 Si and 2 Ta": 4, "Si to 1 Si": 2, "Si to 4 Si and 2 Ta": 1, "Si to 1 Si and 2 Ta": 1, "no bond to the slab": 1}, "contacts_of_bonding_length_between_copies": {"Si–Si": 20}, "it_rebuilds_the_face": "It moves atoms of the slab by up to about 1.6 Å."}, "search": "The learned potential PET-MAD began 18 scans and 40 guesses with the bonds half made, and refined the lowest. DFT tried 2 of its lowest paths, and a lower one may exist. Moves between sites are taken to be faster than the step.", "known_errors": ["Against 15 barriers of small molecules on Ru, Rh, Ir and NiAl, derived from measurements (three are those of functionals that match molecular beams, one of them RPBE), the mean absolute error was 0.41 eV (46% of the mean size) in rev-vdW-DF2, 0.50 (55%) in r²SCAN+rVV10, 0.35 (39%) in optB88-vdW and 0.16 (18%) in RPBE. On average rev-vdW-DF2 put the 7 from the gas 0.56 eV (77%) too low, the 5 splittings on the surface 0.29 eV (31%) too low and the 3 recombinations 0.28 eV (22%) too high. In rev-vdW-DF2, 29 differences between them of over 0.2 eV (0.87 on average) were 58% off, and 86% had the right sign. So rev-vdW-DF2 missed our pass mark (0.2 eV and 25%, with differences under 50% off and 85% right in sign). RPBE met it. Trends between faces are barely tested. No measured case had a halogen, a precursor or a large ligand, or was on Mo or a silicide.", "That check is of clean faces. Among spectators only two values were checked, water's binding among O on Ru and CO's barrier to burning among O on Rh (with 0.44 of a layer, against the measured 0.5), and the mean absolute error was 0.18 eV (20% of the mean size) in rev-vdW-DF2, 0.33 (37%) in r²SCAN+rVV10, 0.18 (21%) in optB88-vdW and 0.27 (30%) in RPBE. These are too few for a pass.", "A lower arrangement may exist. A fragment that is no step's reactant has seldom had such a start.", "Of 161 random states and tops on covered faces, a search twice as long from another seed found one lower by over 0.1 eV for 29 (18%), by 1.12 eV at most, and only a higher one for 25. It found one for 1 of the 2 that had none.", "In 14 random cases with no spin in the narrower cells, VASP's r²SCAN+rVV10 gave the saddles' heights over their two ends within 0.008 eV of this program's on average (1.0% of their mean size), and 0.04 eV at worst."], "outcome": "The top is a saddle that was converged on DFT's forces, with a negative curvature along its mode. DFT relaxations from its two sides gave the structures before and after it. Those could stop at 0.05 eV/Å, so either may be a shelf and no true minimum.", "top_above_the_reactants_eV": {"covered": {"rev-vdW-DF2": 0.97, "r²SCAN+rVV10": 1.0, "optB88-vdW": 1.15, "RPBE": 1.21, "range": "0.24 eV, 22% of their mean size (0.18 eV without RPBE)"}}, "top_above_the_free_molecule_eV": {"covered": {"rev-vdW-DF2": 0.31, "r²SCAN+rVV10": 0.39, "optB88-vdW": 0.38, "RPBE": 1.66, "range": "1.35 eV, 197% of their mean size (0.08 eV without RPBE)", "signs": "agree"}}, "top_above_the_products_eV": {"covered": {"rev-vdW-DF2": 2.26, "r²SCAN+rVV10": 2.66, "optB88-vdW": 2.41, "RPBE": 2.78, "range": "0.52 eV, 21% of their mean size (0.40 eV without RPBE)"}}, "reaction_energy_eV": {"covered": {"rev-vdW-DF2": -1.29, "r²SCAN+rVV10": -1.66, "optB88-vdW": -1.27, "RPBE": -1.57, "range": "0.39 eV, 27% of their mean size (0.39 eV without RPBE)", "signs": "agree"}, "clean": {"rev-vdW-DF2": -1.3, "r²SCAN+rVV10": -1.5, "optB88-vdW": -1.01, "RPBE": -0.95}}, "rates": {"about": "By transition-state theory, at kT/h over the highest in free energy of the top and the two sides, with no tunnelling, diffusion or count of equivalent paths. Where two fragments meet, a constant is per site, and is to be multiplied by both coverages. The adsorbate's atoms vibrate harmonically on a rigid slab, with imaginary modes and those under 50 cm⁻¹ raised to that, which understates the entropy of what is loosely bound. They leave out the layer's own vibrations and the entropy of its arrangements.", "°C": [200, 300, 400], "forward": {"rev-vdW-DF2_zero_point_change_to_the_top_eV": -0.03, "rev-vdW-DF2_prefactor_over_the_top_at_300_°C_per_s": "3.8e+11", "log10_rate_constant_per_s": {"rev-vdW-DF2": [1.6, 3.3, 4.6], "r²SCAN+rVV10": [1.3, 3.1, 4.4], "optB88-vdW": [-0.3, 1.8, 3.3], "RPBE": [-0.9, 1.3, 2.8], "range": [2.5, 2.0, 1.8], "range_without_RPBE": [1.9, 1.5, 1.3]}}, "backward": {"rev-vdW-DF2_zero_point_change_to_the_top_eV": -0.04, "rev-vdW-DF2_prefactor_over_the_top_at_300_°C_per_s": "3.2e+11", "log10_rate_constant_per_s": {"rev-vdW-DF2": [-12.2, -8.0, -5.1], "r²SCAN+rVV10": [-16.4, -11.5, -8.1], "optB88-vdW": [-13.8, -9.3, -6.2], "RPBE": [-17.6, -12.5, -9.0], "range": [5.4, 4.5, 3.9], "range_without_RPBE": [4.2, 3.5, 3.0]}}, "from_the_gas": {"about": "Of an ideal gas that is trapped at every collision, and then either leaves or takes this step, on 15 sites a nm².", "collisions_per_site_and_s_at_10_Pa": [8400.0, 7600.0, 7000.0], "log10_chance_per_collision": {"rev-vdW-DF2": [-8.5, -7.9, -7.3], "r²SCAN+rVV10": [-9.3, -8.5, -7.9], "optB88-vdW": [-9.3, -8.4, -7.8], "RPBE": [-22.9, -19.7, -17.4], "range": [14.4, 11.8, 10.1], "range_without_RPBE": [0.8, 0.6, 0.6]}}}, "in_rev-vdW-DF2": {"apart": {"Si3H8*": "no bond to the slab", "SiH3SiH2*": "Si to 1 Si", "SiH3*": "Si to 1 Si"}, "along_the_path": {"before": {"eV_against_the_top_on_the_structures_mesh": -0.86, "parting_Si5–Si8_Å": 2.35, "bonded": "no bond to the slab"}, "top": {"eV_against_the_top_on_the_structures_mesh": 0.0, "parting_Si5–Si8_Å": 2.59, "bonded": "Si to 1 Si (×2)"}, "after": {"eV_against_the_top_on_the_structures_mesh": -0.71, "parting_Si5–Si8_Å": 3.29, "bonded": "Si to 1 Si (×2)"}}, "at_the_top": {"bonds_to_the_slab_Å": {"Si5–Si(l)": [2.83], "Si8–Si(l)": [2.55]}, "own_bonds_Å": {"Si1–H2": 1.49, "Si1–H3": 1.49, "Si1–H4": 1.5, "Si1–Si5": 2.37, "Si5–H6": 1.51, "Si5–H7": 1.51, "Si5–Si8": 2.59, "Si8–H9": 1.51, "Si8–H10": 1.51, "Si8–H11": 1.5}, "bader_charge_e": 0.01, "bader_charges_e": {"Si1": 2.04, "Si5": 1.18, "Si8": 1.86}, "work_function_eV": {"the_layer_alone": 4.92, "with_it": 4.79}, "wavenumbers_cm-1": "156i 56 60 69 109 115 142 226 252 266 347 399 435 485 488 501 575 608 812 822 853 869 878 891 907 1970 2008 2053 2073 2117 2123 2149 2161"}}, "notes": ["Si3H8* is bound differently on the clean face (Si to 1 Si and 2 Ta; H to 1 Ta (×2)), so the two faces' values are of unlike states.", "Si3H8* is taken as it lands from the gas, with no full bond from its Si to the slab. A form with one may be much lower, and may be the one in which it lands on another face.", "On the clean face, the Si–Si distance is already 3.20 Å in the minimum before the saddle, which is past what counts as a bond. ", "Where a top lies below the reactants or the products, the barrier is only the rise to the higher of those.", "In RPBE the reactant lies above the free molecule at this structure, so barriers and rates from that state mean little there."], "doubts": ["Some of these results are doubtful; see the notes after them."], "notes_on_the_results": {"doubts": ["In rev-vdW-DF2 3 of 4 starts of Si3H8* on the clean face didn't stay as they were. The lowest of those became SiH3SiH2* + SiH2* + H*, 0.81 eV below the given state, which may be short-lived.", "On PET-MAD 12 of 48 starts of Si3H8* on the clean face broke up, so it may split as it lands. Its state is only the lowest that stayed whole."]}, "run_times": ["a search for a fragment's layers with the learned potential PET-MAD (120 atoms): 3,167 s on 16 vCPUs (AMD EPYC).", "anneals by molecular dynamics, and relaxations with a learned potential, and not DFT (105 atoms): 94 s on one shared H100.", "relaxations with a learned potential, and not DFT (105 atoms): 2 s on one shared H100.", "rev-vdW-DF2 relaxation of a slab in our DFT code, 5 runs (105 atoms): 73 to 193 s each on 16 vCPUs (AMD EPYC, Intel Xeon).", "rev-vdW-DF2 single point on a slab in our DFT code, with a search for lower electronic states, 4 runs (105 to 116 atoms): 32 to 478 s each on 16 vCPUs (AMD EPYC, Intel Xeon).", "a search for a fragment's poses with the learned potential PET-MAD (116 atoms): 880 s on 16 vCPUs (Intel Xeon).", "a search for a step's saddles with the learned potential PET-MAD (116 atoms): 1,443 s on 16 vCPUs (Intel Xeon).", "rev-vdW-DF2 search for a saddle and its ends in our DFT code, with the learned potential PET-MAD choosing the steps (116 atoms): 802 s on 16 vCPUs (AMD EPYC).", "r²SCAN+rVV10 single point on a slab in our DFT code, with a search for lower electronic states, 2 runs (105 to 116 atoms): 196 to 628 s each on 16 vCPUs (AMD EPYC, Intel Xeon).", "optB88-vdW single point on a slab in our DFT code, with a search for lower electronic states, 2 runs (105 to 116 atoms): 74 to 114 s each on 16 vCPUs (AMD EPYC, Intel Xeon).", "RPBE single point on a slab in our DFT code, with a search for lower electronic states, 2 runs (105 to 116 atoms): 79 to 102 s each on 16 vCPUs (AMD EPYC, Intel Xeon).", "rev-vdW-DF2 force constants of an adsorbate by finite differences in our DFT code, 2 runs (116 atoms): 714 to 717 s each on 16 vCPUs (AMD EPYC)."]}